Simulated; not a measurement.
{"formula": "La2(SO4)3", "space_group": "R-3c", "property": "refractive index and optical absorption", "method": {"name": "r²SCAN by independent particles, moved to HSE06's gap, without excitons, local fields, phonons or spin–orbit coupling", "program": "dft", "known_error": "In our tests on 54 crystals with direct gaps over 1.2 eV, it missed the refractive index measured below the gap by 3% on average, while Abbe numbers were about a quarter too high, and absorption near the edge was often only half the measured."}, "notes": ["r²SCAN misplaces the f levels of La, so the transitions from or to them are unreliable.", "The onsets share the error of HSE06's gap. In our tests on 19 crystals other than halides to which it gave over 6 eV, HSE06 missed the measured gap, mostly an edge of absorption, by 0.65 eV on average, and was usually too narrow.", "Coordinates of k are in the reciprocal axes of the conventional cell.", "The remaining notes are on the crystal's structure and ground state.", "The gap in r²SCAN is typically 20 to 30% too narrow, by our tests."], "caution": "Some of these results are doubtful; see the notes after them.", "structure": {"cell": {"a": 9.681, "c": 24.652}, "sites": [["La", "12c", 0, 0, 0.1412], ["S", "18e", 0.2809, 0, 0.25], ["O", "36f", 0.0351, 0.2266, 0.9091], ["O", "36f", 0.0233, 0.2053, 0.2016]], "relaxed_in": "r²SCAN", "starting_structure": "a calculated one from the Materials Project"}, "values": {"refractive_index_at_long_wavelengths": 1.49, "electronic_permittivity": 2.22, "refractive_index_at_589_nm": 1.5, "birefringence_at_long_wavelengths": 0.004, "birefringence_at_589_nm": 0.004, "abbe_number": 70, "onset_of_direct_absorption_at_1_per_μm_eV": 7.51, "onset_above_band_gap_eV": 0.07, "onset_of_direct_absorption_at_10_per_μm_eV": 7.57, "direct_absorption_at_589_nm_per_μm": 0, "efficiency_of_an_ideal_solar_cell_0.5_μm_thick_by_direct_absorption_percent": 0.0}, "ground_state": {"method": "r²SCAN", "program": "dft", "energy_above_hull_meV_per_atom": 42, "magnetic_order": "none"}, "notes_on_the_results": {"notes": ["Every transition is moved up by 1.97 eV, which makes the least direct gap 7.46 eV, as in HSE06. That is also its band gap, to within 0.02 eV.", "The transition across r²SCAN's least direct gap, at the zone-boundary point k = (0, 0.5, 1), is forbidden or nearly so: its Kane energy 2|p|²/m is under 0.01 eV. The first transition at that point whose mean Kane energy is 1 eV or more lies 1.39 eV higher.", "Up to 14 eV, the mean ε₂, smoothed by 0.1 eV, has peaks of 1.0 at 7.8 eV, 2.2 at 9.1 eV, 2.2 at 11.5 eV and 3.2 at 12.6 eV.", "Spin–orbit coupling, which is left out, narrows the band gap by 0.06 eV, and may move the onsets by as much.", "The remaining notes are on the crystal's structure and ground state.", "The crystal lies 42 meV per atom above another structure of this formula, one built by analogy with a form of Pr₂S₃O₁₂, in space group C2/c."]}, "run_times": {"this_property": ["HSE06 single point (34 atoms, 2×2×2 k-mesh): 13 s on 16 vCPUs (AMD EPYC).", "r²SCAN single point with independent-particle optics (34 atoms, 3×3×3 k-mesh, 289 bands, k·p interpolation between the k-points): 2.4 min on 4 vCPUs (AMD EPYC).", "r²SCAN single point with independent-particle optics (34 atoms, 3×3×3 k-mesh, 1 k-point for the optics, 124 empty bands): 42 s on 4 vCPUs (AMD EPYC).", "Together these used 16 vCPU-minutes."]}}